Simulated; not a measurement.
{"property": "charge levels of a point defect", "host": "α-Al₂O₃", "formula": "Al2O3", "space_group": "R-3c", "defect": "Li on a site of Al", "symbol": "Li_Al", "method": "The defects' values and the gaps are calculated by DFT, and not measured. The main ones are the hybrid HSE06's, with PBE0's and r²SCAN's beside them where those were obtained. The program is the DFT code, a plane-wave PAW code, at 420 eV, with one mean-value k-point in each supercell. In every functional the cell is held at r²SCAN's lattice, and the host's sites and the distances between them are r²SCAN's. At each charge r²SCAN relaxed many starts in the small cell (sites, bonds made or broken, spins and random moves), and the best of those in the main cell. HSE06 then relaxed the best few at the charges that might be stable, with further starts where a carrier might settle on one atom. PBE0, whose gap is wider, relaxed HSE06's lowest states again. Charged cells have Kumagai and Oba's correction (Phys. Rev. B 89, 195205), by our own code, with the static permittivity. Band edges are the perfect crystal's in the same functional, a hybrid's from a coarse mesh plus r²SCAN's change to a fine one, and they aren't shifted to the measured gap. As a check of the size, r²SCAN's lowest structures were relaxed again in the large cell. There is no spin–orbit coupling, dispersion term or vibrational energy. Each run's spin is collinear and fixed. Open shells with no net spin were tried only on dangling bonds in a covalent crystal, or where some moments had turned over by themselves. Holes on separate anions were mostly tried only with parallel spins, so their net spin is undecided.", "known_error": "Against 60 measured levels of pairs, most of them in Si and none a deep one in an oxide, this method's HSE06 missed by 0.09 eV on average and by at most 0.42, so close levels or spins may be in the wrong order, and 14 of the 60 came out metastable or at or beyond a band's edge. Against 18 measured binding energies HSE06 missed by 0.21 eV on average and by at most 0.74, nearly always binding too strongly. Other functionals' values weren't checked against measurements. Levels in wide-gap oxides and nitrides are probably less sure, since they move with the share of exact exchange. The large cell moved about 95% of r²SCAN's levels and bindings by 0.09 eV or less, though it tends to move a layered host's further. Searching 61 defects again, with three times the random moves, found a lower state in HSE06 for 5 of them, by 0.2 to 0.5 eV, and at 7 of 183 stable charges.", "definitions": "Each charge has the lowest sites, shape and spin that were found for it, so a level may join states on unlike sites. Levels are thermodynamic. Stable charges, structures and unlabelled values are HSE06's. A level at or just beyond an edge is of a localised state, and may lie inside the real gap, above all where HSE06's is too narrow. Another functional's values are for the same charges, from its own valence band, and may lie outside its own gap. They're left out where no such state was obtained in it, or its lowest isn't counted. A state isn't counted if a carrier has over 30% of its weight spread on the far half of the atoms, so shallow, hydrogen-like levels are missing, and such a donor or acceptor shows as charged across the gap. Nor is one in which the host breaks down at an extreme charge, by joining its anions with more holes than the parts bring or by further atoms leaving their sites, though most that have a milder charge's shape do count, as do most pairs with v_O at +2. Such states weren't searched in full. A state's energy is its cell's less the perfect cell's, with its electrons exchanged at the valence band's top and no reservoir for its atoms. Its nearest atoms are in Å from its middle. An atom's moment is the spin in its share of the cell, which can be a neighbour's dangling bond's. A small v is a vacancy.", "notes_with_values_in_HSE06_unless_they_name_another_method": ["Some of these results are doubtful; see the notes after them."], "band_gap_eV": {"HSE06": 8.11, "PBE0": 8.86, "r2SCAN": 7.14}, "stable_charges_in_HSE06": [2, 1, 0, -1, -2], "charge_transition_levels": [{"transition": "(+2/+1)", "above_valence_band_eV": {"HSE06": 0.25, "PBE0": 0.63, "r2SCAN": -0.34, "r2SCAN_in_the_large_cell": -0.3}, "below_conduction_band_in_HSE06_eV": 7.86}, {"transition": "(+1/0)", "above_valence_band_eV": {"HSE06": 0.8, "PBE0": 1.18, "r2SCAN": 0.03, "r2SCAN_in_the_large_cell": 0.03}, "below_conduction_band_in_HSE06_eV": 7.3}, {"transition": "(0/-1)", "above_valence_band_eV": {"HSE06": 1.19, "PBE0": 1.58, "r2SCAN": 0.48, "r2SCAN_in_the_large_cell": 0.49}, "below_conduction_band_in_HSE06_eV": 6.91}, {"transition": "(-1/-2)", "above_valence_band_eV": {"HSE06": 1.46, "PBE0": 1.84, "r2SCAN": 0.87, "r2SCAN_in_the_large_cell": 0.88}, "below_conduction_band_in_HSE06_eV": 6.64}], "states": [{"method": "HSE06", "charge": 2, "stable_for_fermi_levels_eV": [0.0, 0.25], "net_spin_μB": 2, "structure": "One Li lies 0.35 Å from a 6-fold site of Al, with 5 O at 1.78 to 2.09 Å. Of the host's other atoms, these have drawn together: O–O from 2.73 to 1.48 Å. Of the host's other atoms, these have drawn apart: O–Al from 1.97 to 2.94 Å. Its largest moments, in μB, are 0.73 on O, 0.68 on O and 0.24 on O.", "energy_eV": {"HSE06": 340.231}, "of_which_Kumagai_Oba_correction_eV": 0.486, "nearest_atoms": ["Li 0.00 0.00 0.00", "O -0.93 1.32 0.74", "O -0.59 -1.75 0.09", "O 0.49 0.97 -1.53", "O 1.67 -0.40 0.83", "O 0.31 -1.77 -1.08", "O -1.83 -0.30 -1.69", "Al -0.19 2.43 -0.60", "O -3.27 -0.19 -3.56"], "next_state_found": {"method": "HSE06", "higher_by_eV": {"HSE06": 0.43}, "net_spin_μB": 4, "structure": "One Li lies between the sites, with 6 O at 1.80 to 2.31 Å. A 6-fold site of Al is empty, 1.34 Å from the Li. Its largest moments, in μB, are 0.81 on O, 0.79 on O, 0.78 on O, 0.63 on O and 0.27 on O."}}, {"method": "HSE06", "charge": 1, "stable_for_fermi_levels_eV": [0.25, 0.8], "net_spin_μB": 1, "structure": "One Li lies 0.41 Å from a 6-fold site of Al, with 5 O at 1.79 to 2.12 Å. Of the host's other atoms, these have drawn together: O–O from 2.73 to 1.48 Å. Of the host's other atoms, these have drawn apart: O–Al from 1.97 to 2.92 Å. Its largest moments, in μB, are 0.71 on O and 0.21 on O.", "energy_eV": {"HSE06": 340.48}, "of_which_Kumagai_Oba_correction_eV": 0.079, "nearest_atoms": ["Li 0.00 0.00 0.00", "O 1.60 -0.40 0.68", "O -1.00 1.36 0.61", "O -0.70 -1.73 -0.05", "O 0.44 0.99 -1.65", "O 0.22 -1.73 -1.21", "Al -0.25 2.44 -0.72", "O -1.89 -0.26 -1.81", "O -3.32 -0.15 -3.69"], "next_state_found": {"method": "HSE06", "higher_by_eV": {"HSE06": 0.12}, "net_spin_μB": 1, "structure": "One Li lies 0.30 Å from a 6-fold site of Al, with 6 O at 1.77 to 2.26 Å. Of the host's other atoms, these have drawn together: O–O from 2.73 to 1.48 Å. Of the host's other atoms, these have drawn apart: O–Al from 1.97 to 2.94 Å. Its largest moments, in μB, are 0.75 on O."}}, {"method": "HSE06", "charge": 0, "stable_for_fermi_levels_eV": [0.8, 1.19], "net_spin_μB": 0, "structure": "One Li lies 0.32 Å from a 6-fold site of Al, with 5 O at 1.81 to 2.09 Å. Of the host's other atoms, these have drawn together: O–O from 2.73 to 1.48 Å. Of the host's other atoms, these have drawn apart: O–Al from 1.97 to 2.90 Å.", "energy_eV": {"HSE06": 341.282}, "of_which_Kumagai_Oba_correction_eV": 0, "nearest_atoms": ["Li 0.00 0.00 0.00", "O -0.91 1.39 0.72", "O 1.66 -0.38 0.76", "O -0.59 -1.78 0.07", "O 0.57 1.05 -1.55", "O 0.33 -1.75 -1.09", "O -1.70 -0.21 -1.63", "Al -0.17 2.45 -0.64"], "next_state_found": {"method": "HSE06", "higher_by_eV": {"HSE06": 0.12}, "net_spin_μB": 2, "structure": "One Li lies 0.44 Å from a 6-fold site of Al, with 4 O at 1.81 to 2.29 Å. Its largest moments, in μB, are 0.78 on O and 0.77 on O."}}, {"method": "HSE06", "charge": -1, "stable_for_fermi_levels_eV": [1.19, 1.46], "net_spin_μB": 1, "structure": "One Li lies on a 6-fold site of Al, with 5 O at 1.83 to 2.23 Å. Its largest moments, in μB, are 0.77 on O.", "energy_eV": {"HSE06": 342.473}, "of_which_Kumagai_Oba_correction_eV": 0.242, "nearest_atoms": ["Li 0.00 0.00 0.00", "O -0.75 1.54 0.63", "O 1.78 -0.22 0.62", "O -0.96 -1.53 0.59", "O 0.77 1.21 -1.66", "O -1.46 -0.10 -1.68", "O 0.86 -1.45 -1.73"], "next_state_found": {"method": "HSE06", "higher_by_eV": {"HSE06": 0.07}, "net_spin_μB": 1, "structure": "One Li lies on a 6-fold site of Al, with 6 O at 1.90 to 2.20 Å. Its largest moments, in μB, are 0.71 on O."}}, {"method": "HSE06", "charge": -2, "stable_for_fermi_levels_eV": [1.46, 8.11], "net_spin_μB": 0, "structure": "One Li lies on a 6-fold site of Al, with 6 O at 1.91 to 2.18 Å.", "energy_eV": {"HSE06": 343.937}, "of_which_Kumagai_Oba_correction_eV": 0.812, "nearest_atoms": ["Li 0.00 0.00 0.00", "O -0.76 1.60 0.72", "O -1.00 -1.46 0.72", "O 1.77 -0.14 0.72", "O -1.52 0.00 -1.57", "O 0.76 1.32 -1.57", "O 0.76 -1.32 -1.57"]}], "search": {"charges_tried": [-4, -3, -2, -1, 0, 1, 2], "r2SCAN_relaxations_in_the_small_cell": 439, "r2SCAN_relaxations_in_the_main_cell": 45, "HSE06_relaxations": 48}, "host_crystal": {"lattice": "relaxed in r²SCAN", "primitive_cell_Å": ["-4.7587 0.0000 0.0000", "2.3794 -4.1212 0.0000", "-2.3794 1.3737 4.3315"], "atoms_Å": ["Al -4.7587 0.0000 1.9243", "Al 0.0000 -2.7474 2.4072", "Al -2.3794 -1.3737 0.2415", "Al -2.3794 -1.3737 4.0901", "O -3.3008 0.0000 3.2487", "O -1.4579 -2.7474 1.0829", "O -3.1083 -2.8586 3.2487", "O -1.6504 0.1112 1.0829", "O -0.7289 -1.2626 3.2487", "O -4.0298 -1.4849 1.0829"], "static_permittivity_in_r2SCAN_xx_yy_zz": [9.3, 9.3, 11.3], "supercells": {"small": {"atoms": 80, "nearest_image_Å": 9.5}, "main": {"atoms": 190, "nearest_image_Å": 12.7, "matrix": [[-2, -3, -1], [0, 2, -1], [3, 0, -1]], "k_point": [0.23, -0.23, -0.25]}, "large": {"atoms": 380, "nearest_image_Å": 16.1}}}, "notes_on_the_results": {"notes_with_values_in_HSE06_unless_they_name_another_method": ["Li_Al(+2) has more bonds between the host's anions than at -2, so its further holes may be held by the rearranged host as much as by the defect.", "Li_Al(+1) has more bonds between the host's anions than at -2, so its further holes may be held by the rearranged host as much as by the defect."]}, "run_times": ["search of many r²SCAN relaxations, four at a time, in the small cell, 7 runs (80 atoms): 550 to 1,689 s each on 16 vCPUs (AMD EPYC, Intel Xeon).", "r²SCAN relaxation, in the main cell, 46 runs: 32 to 368 s each on 8 vCPUs (AMD EPYC, Intel Xeon).", "HSE06 band edges, in the primitive cell (10 atoms): 9 s on 32 vCPUs (AMD EPYC).", "r²SCAN band edges, in the primitive cell, 2 runs (10 atoms): 8 to 29 s each on 32 vCPUs (AMD EPYC).", "HSE06 relaxation, in the main cell, 49 runs: 5 to 20 s each on one H100.", "r²SCAN relaxation, in the large cell: 32 s on 32 vCPUs (AMD EPYC).", "r²SCAN relaxation, in the large cell, 5 runs: 5 to 9 s each on one H100.", "PBE0 relaxation, in the main cell, 6 runs: 5 to 9 s each on one H100.", "PBE0 band edges, in the primitive cell (10 atoms): 10 s on 32 vCPUs (AMD EPYC)."]}